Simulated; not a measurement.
{"formula": "Sr6BiFe(BO3)6", "space_group": "R-3", "property": "orbital make-up of the electronic states", "method": {"name": "r²SCAN+U (U = 2.5 eV on Fe), with Löwdin's projections of the states", "program": "our DFT code", "known_error": "In our tests on eleven compounds of Cr to Ni, VASP's U, which acts on other orbitals than our DFT code's, gave the d states 1 to 9 points more of the valence edge, in one made the lowest empty state another band's, and moved the d states' centre up by up to 0.4 eV and the anion's p down by up to 0.6 in the five where those were compared, while another choice of orbitals often changes a share by 10 to 60% of itself."}, "notes": ["Our DFT code projects the states on free atoms' orbitals, made orthogonal by Löwdin's method, and our own script averages over energy, so counts and shares are approximate.", "A shell's centre is the mean energy of the middle 80% of its filled states, over all its element's atoms, and its marks are the means around their 10% and 90% points. Its count includes its share of the bonds, so a formally empty shell has one too.", "What a shell has below the lowest energy that is counted, as in the 2s bands of N, O and F, is left out, so its count can be short.", "Energies are from the valence-band top, and states are counted down to −12 eV, or −17 for Bi 6s. A shell may have gaps between its marks, so its centre is a mean and needn't be a level. Weight in a distant band can pull a mark far out, and the centre too.", "The U lowers the filled states of the shell that it acts on and raises the empty ones, so these figures depend on its size.", "The shares of the highest filled and the lowest empty state are means over any states that are degenerate with them. Those within 0.3 eV can differ, since a flatter band nearby can outweigh that state.", "The rest of the states lies in shells that aren't named, such as most elements' outer s, or in no orbital, as between the atoms. Most metals' empty p shells aren't projected on, so their neighbours' counts and shares take in part of that weight.", "The empty d shell of Sr is projected on for the shares, and not for the counts.", "The d shell of Sr is wide enough to take in part of the neighbours' states, so its weight in the filled states can be too high.", "These states are calculated without spin–orbit coupling, which would split Bi 6p.", "The remaining notes are on the crystal's structure and ground state.", "In our tests on oxides, the gap in r²SCAN with a U missed measured ones by 0.5 eV on average, and was about as often too wide as too narrow.", "r²SCAN+U can choose the wrong magnetic order, or give one to a crystal that really has none."], "caution": "The crystal's structure or ground state is in some doubt; see the notes after the results.", "values": {"filled_shells": {"Bi 6s": {"electrons_per_atom": 1.9, "centre_eV": -7.93, "lower_mark_eV": -9.8, "upper_mark_eV": -0.2}, "Bi 6p": {"electrons_per_atom": 1.2, "centre_eV": -4.32, "lower_mark_eV": -6.0, "upper_mark_eV": -2.2}, "Fe 3d": {"electrons_per_atom": 5.6, "centre_eV": -6.12, "lower_mark_eV": -7.7, "upper_mark_eV": -2.2}, "B 2p": {"electrons_per_atom": 1.0, "centre_eV": -4.43, "lower_mark_eV": -5.7, "upper_mark_eV": -3.1}, "O 2p": {"electrons_per_atom": 5.1, "centre_eV": -2.79, "lower_mark_eV": -5.7, "upper_mark_eV": -0.8}}, "shares_within_0.3_eV_of_the_valence_band_top_percent": {"O 2p": 78, "Bi 6s": 15, "Sr 4d": 2, "B 2p": 1, "the rest": 4}, "shares_within_0.3_eV_of_the_conduction_band_bottom_percent": {"Fe 3d": 90, "O 2p": 8, "Sr 4d": 1, "B 2p": 1, "the rest": 1}, "shares_of_the_highest_filled_state_percent": {"O 2p": 79, "Bi 6s": 15, "Sr 4d": 1, "B 2p": 1, "the rest": 3}, "shares_of_the_lowest_empty_state_percent": {"Fe 3d": 89, "O 2p": 7, "Sr 4d": 1, "B 2p": 1, "the rest": 1}, "other_spins_edge_below_the_valence_band_top_eV": 0.04, "other_spins_edge_above_the_conduction_band_bottom_eV": 2.45, "top_and_bottom_have_opposite_spins": false}, "structure": {"cell": {"a": 12.272, "c": 9.236}, "sites": [["Sr", "18f", 0.0429, 0.4706, 0.3055], ["Bi", "3a", 0, 0, 0], ["Fe", "3b", 0, 0, 0.5], ["B", "18f", 0.0572, 0.1951, 0.2435], ["O", "18f", 0.004, 0.2613, 0.1916], ["O", "18f", 0.035, 0.8678, 0.1559], ["O", "18f", 0.0433, 0.1588, 0.3876]], "relaxed_in": "r²SCAN+U (U = 2.5 eV on Fe)", "starting_structure": "a calculated one from the Materials Cloud three-dimensional crystals database, as copied in the data set Massive Atomic Diversity"}, "ground_state": {"method": "r²SCAN+U", "program": "our DFT code", "energy_above_hull_meV_per_atom": 0, "magnetic_order": "ferromagnetic", "kind_of_order_is_decided_in_this_method": false}, "notes_on_the_results": {"notes": ["The remaining notes are on the crystal's structure and ground state.", "The magnetic order is undecided, since the lowest states are too close to rank with confidence. The spins lie 7.7 Å or more apart and hardly couple, so they would be paramagnetic at all but the lowest temperatures."]}, "run_times": {"this_property": ["Our DFT code, r²SCAN+U single point with density of states, 2 runs (32 atoms, 4×4×4 k-mesh, 8×8×8 k-mesh for the density of states, spin-polarised): 79 s to 2.2 min each on 16 vCPUs (AMD EPYC).", "Of these, the runs added for the analysis of the shells (methods run: r²SCAN+U) used 21 vCPU-minutes.", "Of these, the runs added for the analysis of the band edges (methods run: r²SCAN+U) used 35 vCPU-minutes.", "A calculation may also rest on runs that weren't added for it."]}}